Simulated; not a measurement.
{"formula": "Ta4CTe5", "space_group": "C2/m", "property": "electric field gradients and quadrupole couplings", "method": {"name": "r²SCAN", "program": "dft", "known_error": "In our tests on 74 crystals, 83 quadrupole couplings of various elements lay typically 10% from the measured ones, and within 25% four times in five, though small ones can be far off."}, "notes": ["The gradients are for atoms at rest. Vzz is the tensor's principal value of largest size. A coupling is the size of eQVzz/h, for the isotope's tabulated quadrupole moment Q (Stone, IAEA, INDC(NDS)-0833, 2021). A site's number counts its element's sites in the structure's order.", "Spin–orbit coupling is left out, which can move the gradients at and beside Ta and Te. In our tests it moved some heavy elements' by next to nothing, and Bi's in Bi₂Se₃ by over half."], "caution": "Some of these results are doubtful; see the notes after them.", "structure": {"cell": {"a": 17.41, "b": 3.616, "c": 7.657, "beta": 103.08}, "sites": [["Ta", "4i", 0.1226, 0, 0.063], ["Ta", "4i", 0.4982, 0, 0.1838], ["C", "2a", 0, 0, 0], ["Te", "2c", 0, 0, 0.5], ["Te", "4i", 0.3339, 0, 0.1713], ["Te", "4i", 0.3405, 0, 0.6578]], "relaxed_in": "r²SCAN", "starting_structure": "a calculated one from the Alexandria database"}, "values": {"sites": {"Ta1": {"Vzz_1e21_V_per_m2": -5.56, "asymmetry": 0.18, "Vzz_axis": "at 78° to its shortest bond (to C)", "isotope": "181Ta", "quadrupole_coupling_size_MHz": 426, "highest_NQR_line_MHz": 91.0}, "Ta2": {"Vzz_1e21_V_per_m2": -9.23, "asymmetry": 0.94, "Vzz_axis": "at 83° to its shortest bond (to C)", "isotope": "181Ta", "quadrupole_coupling_size_MHz": 708, "highest_NQR_line_MHz": 137}, "C": {"Vzz_1e21_V_per_m2": -1.88, "asymmetry": 0.16}, "Te1": {"Vzz_1e21_V_per_m2": -26.4, "asymmetry": 0.7}, "Te2": {"Vzz_1e21_V_per_m2": 10.4, "asymmetry": 0.67}, "Te3": {"Vzz_1e21_V_per_m2": -7.29, "asymmetry": 0.86}}}, "ground_state": {"method": "r²SCAN", "program": "dft", "energy_above_hull_meV_per_atom": 60, "magnetic_order": "none"}, "notes_on_the_results": {"notes": ["By Löwdin's projections, Ta1's d orbitals hold 4.02 electrons, and dxy + dx²−y² − (dxz + dyz)/2 − dz² is 0.00, with z along the axis of Vzz; Ta2's d orbitals hold 3.98 electrons, and dxy + dx²−y² − (dxz + dyz)/2 − dz² is −0.09, with z along the axis of Vzz. These counts move charge from anions to cations, so they compare only between sites with like neighbours, and to about 0.03 electron. A positive imbalance makes Vzz more positive, but uneven p orbitals, which aren't counted, often outweigh it.", "At C, Te1, Te2 and Te3, a coarser mesh of k-points may change the gradient by up to a quarter, or by 0.04 × 10²¹ V/m² where it is small.", "Where the asymmetry is near 1, Vzz's sign and axis say little."]}, "run_times": {"this_property": ["r²SCAN single point with electric field gradients, 2 runs (10 atoms): 21 s (972 k-points) and 39 s (1,728 k-points) on 16 vCPUs (AMD EPYC).", "r²SCAN single point (10 atoms, 392 k-points): 15 s on 16 vCPUs (AMD EPYC).", "Together these used 20 vCPU-minutes."]}}